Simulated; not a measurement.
{"formula": "MgNiCo3O8", "space_group": "R-3m", "property": "refractive index and optical absorption", "method": {"name": "r²SCAN+U by independent particles, moved to HSE06's gap, without excitons, local fields, phonons or spin–orbit coupling", "program": "dft", "known_error": "We have no test on magnets, and in our tests on 54 other crystals with direct gaps over 1.2 eV, it missed the refractive index measured below the gap by 3% on average."}, "notes": ["In a magnet one shift for all transitions is crude, and those within an ion's own shell, which colour many such crystals, are missing.", "The onsets share the error of HSE06's gap. In our tests on 44 magnetic insulators of 3d metals, HSE06 missed the measured gap, mostly an edge of absorption, by 0.7 eV on average, and was usually too wide.", "Coordinates of k are in the reciprocal axes of the conventional cell.", "The remaining notes are on the crystal's structure and ground state.", "In our tests on oxides, the gap in r²SCAN with a U missed measured ones by 0.5 eV on average, and was about as often too wide as too narrow.", "r²SCAN+U can choose the wrong magnetic order, or give one to a crystal that really has none."], "caution": "The crystal's structure or ground state is in some doubt; see the notes after the results.", "values": {"refractive_index_at_long_wavelengths": 2.56, "electronic_permittivity": 6.56, "refractive_index_at_589_nm": 2.9, "refractive_index_at_589_nm_by_polarisation": {"across c": 3.05, "along c": 2.57}, "birefringence_at_long_wavelengths": 0.358, "birefringence_at_589_nm": 0.485, "abbe_number": null, "onset_of_direct_absorption_at_1_per_μm_eV": 2.45, "onset_above_band_gap_eV": 0.09, "onset_of_direct_absorption_at_10_per_μm_eV": 2.71, "direct_absorption_at_589_nm_per_μm": 0, "efficiency_of_an_ideal_solar_cell_0.5_μm_thick_by_direct_absorption_percent": 12.9}, "structure": {"cell": {"a": 5.721, "c": 14.295}, "sites": [["Mg", "3a", 0, 0, 0], ["Ni", "3b", 0, 0, 0.5], ["Co", "9e", 0.5, 0, 0], ["O", "6c", 0, 0, 0.2665], ["O", "18h", 0.1535, 0.8465, 0.5978]], "relaxed_in": "r²SCAN+U (U = 2.4 eV on Ni and 2.3 eV on Co)", "starting_structure": "a calculated one from the Materials Project"}, "ground_state": {"method": "r²SCAN+U", "program": "dft", "energy_above_hull_meV_per_atom": 111, "magnetic_order": "ferrimagnetic"}, "notes_on_the_results": {"notes": ["Every transition is moved up by 0.93 eV, which makes the least direct gap 2.45 eV, as in HSE06. The band gap in HSE06 is 2.37 eV, and without a phonon or the flip of a spin nothing is absorbed between the two.", "The transition across r²SCAN+U's least direct gap, at the zone-boundary point k = (0.5, 0, 0.5), is forbidden or nearly so: its Kane energy 2|p|²/m is under 0.01 eV. The first transition at that point whose mean Kane energy is 1 eV or more lies 0.83 eV higher.", "Up to 9 eV, the mean ε₂, smoothed by 0.1 eV, has a peak of 9.4 at 4.8 eV.", "The mean index rises by 0.3974 from 656 to 486 nm, for an Abbe number of 4.8, which doesn't count, since the crystal absorbs at or near those wavelengths.", "Sunlight (AM1.5G) offers 8.0 mA/cm² above the band gap of 2.37 eV, of which a film 500 nm thick on a mirror, with no reflection at its front, absorbs 6.8 by direct transitions. With only the radiative loss of a perfect absorber with that gap, a film's efficiency would be 12.9%.", "The remaining notes are on the crystal's structure and ground state.", "Another structure of this formula, one from the Materials Project in space group R3m, lies 31 meV per atom below the crystal."]}, "run_times": {"this_property": ["HSE06 single point with band energies (13 atoms, 4×4×4 k-mesh, bands at 1 k-point, spin-polarised): 38 s on 16 vCPUs (AMD EPYC).", "r²SCAN+U single point with independent-particle optics (13 atoms, 400 k-points, 117 bands, k·p interpolation between the k-points, spin-polarised): 2.4 min on 4 vCPUs (AMD EPYC).", "r²SCAN+U single point with independent-particle optics (13 atoms, 400 k-points, 1 k-point for the optics, 38 empty bands, spin-polarised): 32 s on 16 vCPUs (AMD EPYC).", "Together these used 28 vCPU-minutes."]}}